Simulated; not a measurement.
{"film": "amorphous InGaZnO₄ of low density (4.75 g/cm³)", "defect": "one added H", "method": "Plane-wave PAW DFT in VASP 6.6.1, with the potentials In_d, Ga_d_GW, Zn, O and H, at 450 eV, in a periodic amorphous cell of about 72 metal atoms, made self-consistent at the one k-point (¼, ¼, ¼). Each run begins with a rough one in PBEsol, which in a charged cell gives a BRMIX warning, as it starts from neutral atoms. Every run is a single point at a structure that r²SCAN relaxed in our DFT code, in a cell that a learned potential had quenched. A defect's structure is a minimum from a search about one site. It needn't be the lowest there, nor its charge the stable one. The cell has one defect for about 100 O, and a uniform background cancels any charge. Its O are matched to the perfect film's by the least movement, which also names any vacant site, and a distance from the defect is from the nearest of that site and its H. r²SCAN and LAK are meta-GGAs, and HSE06 is a screened hybrid. A hyperfine coupling, as ESR or ENDOR sees it, is between the cell's one unpaired electron and a nucleus, with the atoms at rest, scalar relativity and no spin–orbit coupling. It has an isotropic (Fermi contact) part and a dipolar one, and its principal values include both. The core's polarisation is included for O, and left out for the metals. The nuclear g-factors are 5.586 for ¹H, −0.758 for ¹⁷O, 1.231 for ¹¹⁵In, 1.344 for ⁶⁹Ga and 0.350 for ⁶⁷Zn, from PySCF's table. An atom's spin is that within its own sphere, so the atoms' spins add up to less than one, and H's small sphere holds only about 37% of a neutral H atom's. The spread is the share of the atoms over which the spin lies, by the participation ratio of their spins' sizes. The pattern's standard deviation is that in field of all the ESR lines together, resolved splittings included, from the couplings of all the cell's In, Ga and H, taken as those isotopes, over all directions, at a g of 2 and in a much greater field. It isn't one line's width, and where one nucleus gives most of it, ESR may see separate lines. In, Ga and Zn count as bonded to O within 2.65, 2.35 and 2.5 Å, and to H within 2.45, 2.2 and 2.25, and H to O within 1.3.", "film's_making": "The film is modelled by 8 cubic, periodic and stoichiometric cells of 168 atoms, with no surface and no hydrogen of their own. A learned potential cooled each from a melt, at 10 K/ps from 1,900 to 700 K, in a swollen box that it then released, which left it less dense, with wider voids. r²SCAN relaxed the cells to zero pressure, though a cube keeps a shear stress of about 1 GPa, and aged them: it put a vacancy (neutral, and +2) or a proton at each O, or a hydride beside each metal atom, relaxed, undid that and relaxed again, and kept any form that was over 0.04 eV lower with no O–O or metal–metal bond. A wider search can still find lower ones. A sputtered or ALD film isn't made so, and its structure may differ.", "known_errors": "Such a form is almost never the stable one, and many sites have none. Of about 2,100, 99% lay over the mean of the two neighbouring charges in HSE06, and a neutral H atom by 1.7 to 3.2 eV. In eight small radicals in r²SCAN, each element's largest principal values were on average within 3% of those of PySCF with all electrons. In another, whose spin lies in a p orbital of O, r²SCAN's isotropic part there was 50% too large, and HSE06's 4%. At a Zn with spin in its d shell, the core's term that is left out can exceed the isotropic coupling. In six defects' cells in r²SCAN, four k-points moved the largest isotropic coupling by at most 3%, though in three the gap closed, so a larger cell, which wasn't tried, might not hold the electron so. LAK's and HSE06's values are at r²SCAN's structure, and would differ at their own. No second code has repeated a film.", "lab_check": "Against the largest principal values at ten nuclei, of interstitial Zn in ZnSe, H in CaF₂, muonium in MgO and the radicals ZnH, GaO and InO, HSE06's median miss was 5%, with eight within 30%, which passes our bars of 15% and three quarters. r²SCAN's was 5%, and LAK's 6%. But the only Ga and In among them, in GaO and InO, were 46 and 68% too small in HSE06, 30 and 44% in r²SCAN, and 10 and 12% in LAK. We found no measured coupling of a vacancy, or in a film.", "series": "Hyperfine couplings: added H atoms in amorphous InGaZnO₄ of low density (4.75 g/cm³)", "cell": {"name": "cell 8, site 152", "atoms_with_no_defect": "In24 Ga24 Zn24 O96", "side_Å": 13.98, "film's_density_g/cm³": 4.75}, "charge": "0", "hydrogen_is": "H on metal", "electrons": "one fewer than O²⁻, OH⁻, H⁻ and H₂ need, as with a neutral H atom or a hole on O", "spin's_spread": {"r²SCAN": 0.035, "LAK": 0.036, "HSE06": 0.029}, "atom_with_the_most_spin_in_its_sphere": {"r²SCAN": "H 168", "LAK": "H 168", "HSE06": "H 168"}, "nuclei,_which_are_any_H_and_the_atoms_with_the_most_spin_or_contact_density": [{"nucleus": "¹H of atom 168", "neighbours_(and_how_many_O_each_metal_has)": "Zn at 1.57 Å (3 O); nearest O at 2.65 and 2.70 Å", "spin_in_s,_p_and_d": {"r²SCAN": "0.173 0.000 0.000", "LAK": "0.172 0.000 0.000", "HSE06": "0.211 0.000 0.000"}, "isotropic_coupling_MHz": {"HSE06": 794}, "principal_values_MHz": {"HSE06": [791, 793, 797]}}, {"nucleus": "¹⁷O of atom 157", "neighbours_(and_how_many_O_each_metal_has)": "Ga at 1.84 Å (4 O), Zn at 1.88 Å (3 O), In at 2.12 Å (5 O)", "from_the_defect_Å": 2.65, "in_the_perfect_film": "Zn at 1.81 Å (3 O), Ga at 1.84 Å (4 O), In at 2.14 Å (5 O)", "moved_from_there_Å": 0.14, "spin_in_s,_p_and_d": {"r²SCAN": "0.005 0.151 0.000", "LAK": "0.006 0.154 0.000", "HSE06": "0.006 0.149 0.000"}, "isotropic_coupling_MHz": {"HSE06": -38}, "principal_values_MHz": {"HSE06": [-9, -10, -96]}}, {"nucleus": "⁶⁷Zn of atom 64", "from_the_defect_Å": 1.57, "in_the_perfect_film": "O at 1.81, 1.83 and 2.01 Å; nearest metal Ga at 2.81 Å", "moved_from_there_Å": 0.29, "spin_in_s,_p_and_d": {"r²SCAN": "-0.014 0.023 0.145", "LAK": "-0.014 0.020 0.153", "HSE06": "-0.014 0.031 0.136"}, "isotropic_coupling_MHz": {"HSE06": -74}, "principal_values_MHz": {"HSE06": [-47, -69, -107]}}, {"nucleus": "¹⁷O of atom 136", "neighbours_(and_how_many_O_each_metal_has)": "Ga at 1.86 Å (4 O), Zn at 1.91 Å (3 O), Ga at 2.05 Å (5 O)", "from_the_defect_Å": 2.7, "in_the_perfect_film": "Zn at 1.83 Å (3 O), Ga at 1.85 Å (4 O), Ga at 2.15 Å (5 O)", "moved_from_there_Å": 0.12, "spin_in_s,_p_and_d": {"r²SCAN": "0.006 0.139 0.000", "LAK": "0.006 0.142 0.000", "HSE06": "0.006 0.139 0.000"}, "isotropic_coupling_MHz": {"HSE06": -44}, "principal_values_MHz": {"HSE06": [-17, -17, -97]}}, {"nucleus": "⁶⁹Ga of atom 43", "neighbours": "O at 1.80, 1.82, 1.86 and 1.88 Å; nearest metal Ga at 2.75 Å", "from_the_defect_Å": 4.09, "in_the_perfect_film": "O at 1.81, 1.81, 1.85 and 1.88 Å; nearest metal Ga at 2.78 Å", "moved_from_there_Å": 0.03, "spin_in_s,_p_and_d": {"r²SCAN": "0.000 0.002 0.003", "LAK": "-0.001 0.002 0.003", "HSE06": "0.000 0.003 0.003"}, "isotropic_coupling_MHz": {"HSE06": -10.0}, "principal_values_MHz": {"HSE06": [-2.9, -13.1, -14.0]}}, {"nucleus": "⁶⁹Ga of atom 34", "neighbours": "O at 1.86, 1.89, 1.92, 1.97 and 2.05 Å; nearest metal Ga at 2.75 Å", "from_the_defect_Å": 4.2, "in_the_perfect_film": "O at 1.85, 1.87, 1.92, 1.98 and 2.15 Å; nearest metal Ga at 2.78 Å", "moved_from_there_Å": 0.01, "spin_in_s,_p_and_d": {"r²SCAN": "-0.002 -0.001 0.000", "LAK": "-0.002 -0.002 0.000", "HSE06": "-0.002 -0.001 0.000"}, "isotropic_coupling_MHz": {"HSE06": -28.6}, "principal_values_MHz": {"HSE06": [-26.9, -29.3, -29.7]}}, {"nucleus": "¹¹⁵In of atom 4", "neighbours": "O at 2.03, 2.07, 2.12, 2.19 and 2.27 Å; nearest metal Zn at 2.98 Å", "from_the_defect_Å": 4.43, "in_the_perfect_film": "O at 2.03, 2.07, 2.14, 2.18 and 2.26 Å; nearest metal Zn at 2.99 Å", "moved_from_there_Å": 0.06, "spin_in_s,_p_and_d": {"r²SCAN": "-0.003 -0.001 0.002", "LAK": "-0.003 -0.001 0.002", "HSE06": "-0.002 0.000 0.002"}, "isotropic_coupling_MHz": {"HSE06": -57.1}, "principal_values_MHz": {"HSE06": [-52.7, -59.0, -59.6]}}, {"nucleus": "⁶⁹Ga of atom 41", "neighbours": "O at 1.83, 1.83, 1.84 and 1.86 Å; nearest metal In at 2.98 Å", "from_the_defect_Å": 3.48, "in_the_perfect_film": "O at 1.83, 1.83, 1.84 and 1.86 Å; nearest metal In at 2.99 Å", "moved_from_there_Å": 0.06, "spin_in_s,_p_and_d": {"r²SCAN": "-0.002 -0.002 0.003", "LAK": "-0.002 -0.002 0.003", "HSE06": "-0.002 -0.002 0.002"}, "isotropic_coupling_MHz": {"HSE06": -30.0}, "principal_values_MHz": {"HSE06": [-27.9, -30.8, -31.2]}}], "ESR_pattern's_standard_deviation_mT": {"whole": {"r²SCAN": 14.3, "LAK": 14.3, "HSE06": 15.5}, "without_the_nucleus_that_adds_most": {"r²SCAN": 8.1, "LAK": 8.3, "HSE06": 6.2}}, "run_times": ["r²SCAN single point with spin, and hyperfine couplings, in VASP (169 atoms): 1,919 s on 16 vCPUs (Intel Xeon).", "LAK single point with spin, and hyperfine couplings, in VASP (169 atoms): 3,019 s on 16 vCPUs (AMD EPYC).", "HSE06 single point with spin, and hyperfine couplings, in VASP (169 atoms): 5,278 s on 32 vCPUs (AMD EPYC)."]}